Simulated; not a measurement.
{"formula": "C4H5LiO6", "space_group": "P2_1", "property": "electronic permittivity and Born charges", "method": {"name": "HSE06 perturbation theory, with the ions held, on the structure from r²SCAN+rVV10", "program": "dft", "known_error": "In our tests of HSE06 on 19 crystals without moments, the electronic permittivity was typically 2% from the measured one, and at worst 35% too low, but no tested crystal was molecular or hydrogen-bonded."}, "notes": ["The indices and the reflectance, at normal incidence, hold well below the gap and above the vibrations, and the polarisability is by Clausius and Mossotti's relation. A single permittivity is a mean over directions, and the single index and the reflectance follow from the mean electronic permittivity. The principal indices are listed lowest first, and the birefringence is their spread.", "Tensors have x along a and y in the plane of a and b, and a Born tensor is that of the atom at its site's listed position, with a row for each direction of the field. An element's sites are numbered in the structure's order.", "The structure's stability wasn't tested in HSE06.", "The remaining notes are on the crystal's structure and ground state.", "The gap in r²SCAN+rVV10 is typically 20 to 30% too narrow, by our tests."], "structure": {"cell": {"a": 5.027, "b": 8.22, "c": 7.407, "beta": 107.7}, "sites": [["Li", "2a", 0.0507, 0, 0.1601], ["H", "2a", 0.0974, 0.2969, 0.1384], ["H", "2a", 0.1414, 0.1765, 0.8701], ["H", "2a", 0.339, 0.7375, 0.6961], ["H", "2a", 0.3904, 0.3762, 0.6383], ["H", "2a", 0.4231, 0.031, 0.7412], ["C", "2a", 0.0151, 0.3651, 0.4764], ["C", "2a", 0.1737, 0.8143, 0.7177], ["C", "2a", 0.3021, 0.9704, 0.8224], ["C", "2a", 0.4992, 0.9221, 0.0161], ["O", "2a", 0.037, 0.7264, 0.8263], ["O", "2a", 0.0756, 0.065, 0.8373], ["O", "2a", 0.0852, 0.9346, 0.414], ["O", "2a", 0.2705, 0.3585, 0.9807], ["O", "2a", 0.2801, 0.3319, 0.5095], ["O", "2a", 0.4227, 0.9458, 0.1601]], "relaxed_in": "r²SCAN+rVV10", "starting_structure": "a measured one from the Crystallography Open Database"}, "values": {"electronic_permittivity": 2.29, "refractive_index": 1.51, "principal_refractive_indices": [1.455, 1.531, 1.554], "birefringence": 0.099, "reflectance_below_the_gap": 0.042, "electronic_polarisability_Å3_per_formula_unit": 10.5, "electronic_permittivity_tensor": [[2.34, 0, 0], [0, 2.12, 0], [0, 0, 2.42]], "born_charges_e": [{"site": "Li", "mean": 1.13, "tensor": [[1.22, 0.07, -0.12], [-0.03, 1.06, -0.04], [-0.16, 0.03, 1.11]]}, {"site": "H1", "mean": 0.66, "tensor": [[1.03, 0.24, -0.4], [0.15, 0.38, -0.14], [-0.34, -0.2, 0.57]]}, {"site": "H2", "mean": 0.61, "tensor": [[0.3, 0.18, 0.08], [0.17, 1.09, 0.24], [0.04, 0.19, 0.46]]}, {"site": "H3", "mean": 0.07, "tensor": [[0.05, 0.05, 0.02], [0.01, 0.08, 0.01], [0.07, 0, 0.06]]}, {"site": "H4", "mean": 0.82, "tensor": [[0.5, 0.17, 0.42], [0.08, 0.4, 0.16], [0.39, 0.4, 1.55]]}, {"site": "H5", "mean": 0.04, "tensor": [[-0.02, -0.04, 0.05], [0.03, 0.03, 0.01], [0.03, 0.05, 0.09]]}, {"site": "C1", "mean": 1.52, "tensor": [[2.09, -0.48, 0.08], [-0.62, 0.72, 0.31], [0.23, 0.53, 1.77]]}, {"site": "C2", "mean": 0.46, "tensor": [[0.57, 0.4, -0.33], [0.38, 0.48, -0.17], [-0.43, -0.05, 0.32]]}, {"site": "C3", "mean": 0.36, "tensor": [[0.54, -0.38, -0.16], [-0.42, 0.61, 0.04], [-0.02, 0.1, -0.07]]}, {"site": "C4", "mean": 1.58, "tensor": [[2.19, -0.81, -0.17], [-0.89, 0.65, 0.24], [-0.44, 0.01, 1.91]]}, {"site": "O1", "mean": -1.05, "tensor": [[-1.25, -0.11, 0.36], [-0.3, -0.95, 0.14], [0.37, 0.01, -0.95]]}, {"site": "O2", "mean": -1.0, "tensor": [[-0.88, 0.19, 0.03], [0.32, -1.34, -0.15], [0, -0.16, -0.76]]}, {"site": "O3", "mean": -1.16, "tensor": [[-1.17, -0.41, 0.48], [-0.28, -0.8, 0.44], [0.19, 0.43, -1.53]]}, {"site": "O4", "mean": -1.47, "tensor": [[-2.18, -0.69, -0.12], [-0.74, -1.21, -0.16], [0.23, 0.03, -1.03]]}, {"site": "O5", "mean": -1.17, "tensor": [[-1.63, 0.08, -0.6], [0.33, -0.5, -0.01], [-0.5, -0.25, -1.39]]}, {"site": "O6", "mean": -1.4, "tensor": [[-1.37, 0.3, 0.38], [0.37, -0.7, -0.24], [0.33, 0.12, -2.13]]}]}, "ground_state": {"method": "r²SCAN+rVV10", "program": "dft", "energy_above_hull_meV_per_atom": 132, "magnetic_order": "none"}, "run_times": {"this_property": ["HSE06 single point (32 atoms, 12 k-points): 24 s on 16 vCPUs (AMD EPYC).", "HSE06 DFPT permittivity and Born charges with their ground state (32 atoms, 12 k-points, further k-points of its own for the field's response): 62 s on 16 vCPUs (AMD EPYC).", "Together these used 23 vCPU-minutes."]}}